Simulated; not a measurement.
{"title": "SnCl₄(g) → SnCl₃* + Cl*, at two neighbouring rebonded atoms at a step's foot (bare Si and bare Si) on otherwise H-covered Si(001)-2×1 with rebonded SB steps", "sort": "dissociative adsorption", "process": "epitaxy on Si from the vapour, or its doping, pretreatment or contamination", "equation": "SnCl₄(g) → SnCl₃* + Cl*", "surface": "H-covered Si(001)-2×1 with rebonded SB steps: a strip of the top layer, three dimers long, that repeats every eight surface spacings. The steps cross its dimer rows, and the lower terrace's first atoms are bonded to their edges. Each dangling bond bears H, except at the reacting site. The site is two neighbouring rebonded atoms at a step's foot (Si and Si), which are bare. What it costs to uncover a site isn't counted. In the equation, * marks a group on the surface.", "molecules": ["tin tetrachloride"], "series": [{"series": "dissociative adsorption, as the face changes (reaction: SnCl₄(g) → SnCl₃* + Cl*; crystal: Si; cover of the other sites: H)", "what_changes": "the face", "here": "(001)-2×1 with rebonded SB steps, at two neighbouring rebonded atoms at a step's foot (bare Si and bare Si)"}, {"series": "dissociative adsorption, as the reaction changes (crystal: Si; face: (001)-2×1 with rebonded SB steps; cover of the other sites: H; at two neighbouring rebonded atoms at a step's foot (bare Si and bare Si))", "what_changes": "the reaction", "here": "SnCl₄(g) → SnCl₃* + Cl*"}, {"series": "dissociative adsorption, as the site changes (reaction: SnCl₄(g) → SnCl₃* + Cl*; crystal: Si; face: (001)-2×1 with rebonded SB steps; cover of the other sites: H)", "what_changes": "the site", "here": "at two neighbouring rebonded atoms at a step's foot (bare Si and bare Si)"}], "method": {"slab": "The slab has 7 atomic layers, and was built at the bulk's r²SCAN+rVV10 lattice constants. Its lowest two layers are held, as is the underside's ending of H. The top's reconstruction and cover were chosen, and weren't tested against others. For this record DFT relaxed all but the 128 held atoms of the slab's 294 (Si₂₀₄H₉₀), in a periodic cell of 15.37 by 30.75 Å at 90° (4.73 nm²) that is 27.5 Å high.", "dft": "Plane-wave PAW DFT in our DFT code, with a cutoff of 510 eV (around which the plane waves fade out), the single k-point (0.25, 0.25), Gaussian smearing of 0.02 eV and a dipole correction. Each gas is one molecule in a box, at the same cutoff. Structures were converged on r²SCAN+rVV10's own forces, to 0.03 eV/Å unless a doubt says otherwise, by our optimiser, in which a learned potential only chooses the next point. Each energy is then a single point with a search for lower electronic states, magnetic ones included. The values in HSE06-D3(BJ), rev-vdW-DF2, RPBE and ωB97M-V are such single points on r²SCAN+rVV10's structures, and not those methods' own minima or saddles. RPBE has no dispersion term, so can put a state that dispersion binds, as it does a large adsorbed molecule, far too high.", "search": "Paths were searched with the potential PET-MAD (PET-MAD-S 1.6, learned from r²SCAN without spin), with D3(BJ) added. From 2 choices of reacting atoms it relaxed 80 poses with the bonds half made, tried to climb from 9 of them to saddles, and drove the bonds from 10 other starts, and found 10 paths, repeats included. One of the lowest paths was then tried in DFT. A lower path, or another reaction altogether, may exist. Any barrier between the gas and the path's start wasn't searched for in DFT.", "zero_point_terms": "They are harmonic, from the vibrations of 12 atoms at and around the reacting bonds, with all the others held. Each is for r²SCAN+rVV10's own states, and needn't suit a method whose value is between others."}, "known_errors": ["This sort of step missed our check against measurements. Against 3 measured activation energies of hydrides' and HCl's sticking on Si(001) and Ge(001), with zero-point terms added and the lowest of our mechanisms for each, r²SCAN+rVV10 was off by 0.33 eV on average (98% of their mean size), and too low in each. On the same structures the error was 0.26 eV (77%) in HSE06-D3(BJ), 0.21 eV (62%) in rev-vdW-DF2, 0.19 eV (57%) in RPBE. An apparent activation energy of sticking is only a rough measure of the saddle's energy from the gas.", "In 94 random steps of this kind, a second search with two to four times the tries found a path more than 0.1 eV lower, or one with no barrier, in 6, where barriers averaged 1.0 eV. Six slower ones hadn't ended, and neither search can find a mechanism that wasn't among its routes.", "On our structures, mostly of non-metals, VASP's single points repeated 133 of r²SCAN+rVV10's barriers to 0.008 eV on average (1% of their mean size), and 159 reaction energies to 0.012 eV (1%). A finer k-mesh moved such values by under 0.01 eV on average (under 1%), and by 0.17 eV at most.", "Energies are electronic ones, extrapolated to no smearing, with no zero-point, thermal or entropy terms and no spin–orbit coupling. They hold for this slab and coverage, and the slab's size wasn't varied for this case."], "reacting_bonds": {"site_and_mechanism": "SnCl₃ goes to a surface Si atom and Cl to the other", "bonds_to_form": ["Sn295–Si24", "Cl296–Si23"], "bonds_to_break": ["Sn295–Cl296"]}, "outcome": "No barrier was found along this path. DFT followed it downhill to the reacted state. It starts 0.38 eV below the reactants apart, with the gas's nearest atom 3.6 Å from one of the surface's.", "values": [{"quantity": "barrier from the path's start to its end", "definition": "No saddle was found, in r²SCAN+rVV10. The other methods didn't test that.", "eV": {"r²SCAN+rVV10": 0.0}}, {"quantity": "reaction energy", "definition": "The energy of the path's end less that of the reactants apart. It's negative where the step releases energy. The product is the minimum in which this path ends, and may not be the lowest.", "eV": {"r²SCAN+rVV10": -3.46, "HSE06-D3(BJ)": -3.74, "rev-vdW-DF2": -3.5, "RPBE": -2.56, "ωB97M-V": -3.88}, "agreement": "The slab's 4 methods with dispersion agree on the sign, and span 0.42 eV, or 12% of r²SCAN+rVV10's value. RPBE, without dispersion, has the same sign as r²SCAN+rVV10.", "zero_point_term_to_add_eV": {"r²SCAN+rVV10": 0.03}}], "states": {"about": "All of these are r²SCAN+rVV10's, unless a key names another method. An atom's number is its place in the cell, and a bonded neighbour is any atom within about 1.3 times the sum of the covalent radii, which at a saddle can be a mere contact. Energies count from the surface before the step, with any arriving gas far away. Bader's charges are left out where their basins were doubtful, and on a slab with covalent bonds between like atoms, where their signs can mislead. Löwdin's are on another scale, and are too positive by the electrons that their orbitals miss, as their mean shows. Atoms' moments are Hirshfeld's. A slab's gap and edges are those of the whole thin slab at its k-points, surface states and underside included, so they aren't the material's own. Those points omit Γ, so they can overstate even the slab's gap, and serve only to compare states. Where a molecule has no bound empty level, its LUMO is a state of its box. The dipole is the whole cell's, and is positive where its positive end is on top.", "in_order": [{"state": "the surface before the step", "is": "a minimum", "bonded_neighbours_Å": {"Si23": "Si55 2.37, Si54 2.38, Si27 2.50", "Si24": "Si55 2.37, Si56 2.38, Si28 2.50"}, "loewdin_charges_e": {"Si23": 0.04, "Si24": 0.04, "mean of all atoms": 0.04}, "moments_muB": {"cell": 0.0, "Si24": 0.59, "Si23": -0.59}, "gap_eV": {"r²SCAN+rVV10": 1.2, "HSE06-D3(BJ)": 1.56}, "band_edges_from_the_vacuum_eV": {"r²SCAN+rVV10": {"highest_filled": -5.09, "lowest_empty": -3.89}, "HSE06-D3(BJ)": {"highest_filled": -5.27, "lowest_empty": -3.71}}, "dipole_e_Å": 0.45}, {"state": "the arriving gas", "is": "a molecule of SnCl₄", "lengths_Å": {"Sn295–Cl296": 2.29}, "bonded_neighbours_Å": {"Sn295": "Cl296 2.29, Cl299 2.30, Cl297 2.30, Cl298 2.30", "Cl296": "Sn295 2.29"}, "loewdin_charges_e": {"Sn295": 1.33, "Cl296": -0.27, "mean of all atoms": 0.05}, "homo_lumo_gap_eV": {"r²SCAN+rVV10": 4.75, "HSE06-D3(BJ)": 5.72}}, {"state": "the path's start", "is": "no minimum, but the point from which DFT's free relaxation began, as the potential's search placed it", "energy_eV": -0.38, "lengths_Å": {"Sn295–Si24": 4.3, "Cl296–Si23": 3.73, "Sn295–Cl296": 2.31}}, {"state": "the path's end", "is": "a minimum", "energy_eV": -3.46, "lengths_Å": {"Sn295–Si24": 2.58, "Cl296–Si23": 2.08, "Sn295–Cl296": 4.28}, "bonded_neighbours_Å": {"Si23": "Cl296 2.08, Si55 2.39, Si54 2.39, Si27 2.51", "Si24": "Si55 2.38, Si56 2.41, Si28 2.50, Sn295 2.58", "Sn295": "Cl298 2.33, Cl297 2.36, Cl299 2.36, Si24 2.58", "Cl296": "Si23 2.08"}, "loewdin_charges_e": {"Si23": 0.38, "Si24": -0.01, "Sn295": 1.01, "Cl296": -0.23, "mean of all atoms": 0.04}, "gap_eV": {"r²SCAN+rVV10": 1.41, "HSE06-D3(BJ)": 1.84}, "dipole_e_Å": -0.22}]}, "structures": {"about": "Positions in Å of the reacting groups and the atoms that hold them, with the vacuum along +z. The slab is periodic in its plane, so two bonded atoms may be printed a cell apart. The minima and saddles are r²SCAN+rVV10's.", "the path's start": "Si23 7.71 10.66 13.69; Si24 11.51 10.65 13.72; Si27 7.75 13.15 13.57; Si28 11.47 13.15 13.57; Si54 5.76 9.87 12.57; Si55 9.61 9.83 12.56; Si56 13.45 9.87 12.56; Sn295 11.50 10.18 18.00; Cl296 9.46 10.55 16.99; Cl297 12.87 12.00 17.69; Cl298 11.20 9.85 20.26; Cl299 12.50 8.31 17.12", "the path's end": "Si23 7.69 10.65 13.71; Si24 11.49 10.68 13.64; Si27 7.75 13.15 13.57; Si28 11.47 13.18 13.56; Si54 5.75 9.87 12.55; Si55 9.58 9.82 12.51; Si56 13.48 9.88 12.55; Sn295 11.99 9.91 16.05; Cl296 7.73 9.95 15.67; Cl297 13.39 11.62 16.89; Cl298 10.58 9.46 17.85; Cl299 13.34 7.98 15.95"}, "run_times": ["relaxations with the learned potential PET-MAD and D3(BJ) (294 atoms): 71 s on 8 vCPUs (AMD EPYC).", "r²SCAN+rVV10 relaxation in our DFT code, with the learned potential PET-MAD choosing the steps, 4 runs (294 atoms): 147 to 1,146 s each on 16 vCPUs (AMD EPYC, Intel Xeon).", "a run of our DFT code that needed more memory, 5 runs (294 to 299 atoms): 276 to 494 s each on 16 vCPUs (AMD EPYC, Intel Xeon).", "r²SCAN+rVV10 single point in our DFT code, with a search for lower electronic states, 7 runs (294 to 299 atoms): 301 to 1,131 s each on 32 vCPUs (AMD EPYC, Intel Xeon).", "search for the step's paths with the learned potential PET-MAD and D3(BJ) (299 atoms): 4,498 s on 16 vCPUs (AMD EPYC).", "r²SCAN+rVV10 relaxation in our DFT code, with the learned potential PET-MAD choosing the steps (294 atoms): 691 s on 32 vCPUs (AMD EPYC).", "r²SCAN+rVV10 relaxation of a molecule in our DFT code, with the learned potential PET-MAD choosing the steps (5 atoms): 12 s on 8 vCPUs (AMD EPYC).", "r²SCAN+rVV10 single point of a molecule in our DFT code, with a search for lower electronic states (5 atoms): 16 s on 8 vCPUs (AMD EPYC).", "r²SCAN+rVV10 search for saddles and their ends in our DFT code, with the learned potential PET-MAD choosing the steps (299 atoms): 1,815 s on 32 vCPUs (AMD EPYC).", "rev-vdW-DF2 single point of a molecule in our DFT code, with a search for lower electronic states (5 atoms): 15 s on 8 vCPUs (AMD EPYC).", "RPBE single point of a molecule in our DFT code, with a search for lower electronic states (5 atoms): 8 s on 8 vCPUs (AMD EPYC).", "HSE06-D3(BJ) single point of a molecule in our DFT code, with a search for lower electronic states (5 atoms): 21 s on 8 vCPUs (AMD EPYC).", "ωB97M-V single point of a molecule in our DFT code, with a search for lower electronic states (5 atoms): 60 s on 8 vCPUs (AMD EPYC).", "rev-vdW-DF2 single point in our DFT code, with a search for lower electronic states, 2 runs (294 to 299 atoms): 204 to 309 s each on 32 vCPUs (AMD EPYC).", "RPBE single point in our DFT code, with a search for lower electronic states (294 atoms): 213 s on 32 vCPUs (AMD EPYC).", "HSE06-D3(BJ) single point in our DFT code, with a search for lower electronic states, 2 runs (294 to 299 atoms): 49 to 51 s each on one H200.", "ωB97M-V single point in our DFT code, with a search for lower electronic states, 2 runs (294 to 299 atoms): 250 to 304 s each on one H200.", "RPBE single point in our DFT code, with a search for lower electronic states (299 atoms): 424 s on 16 vCPUs (AMD EPYC).", "r²SCAN+rVV10 force constants by finite differences in our DFT code (299 atoms): 4,510 s on 16 vCPUs (Intel Xeon).", "r²SCAN+rVV10 force constants by finite differences in our DFT code (5 atoms): 138 s on 8 vCPUs (AMD EPYC).", "r²SCAN+rVV10 force constants by finite differences in our DFT code (294 atoms): 4,057 s on 32 vCPUs (AMD EPYC)."]}